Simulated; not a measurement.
{"material": "Si/Si₀.₆₅₆₂₅Ge₀.₃₄₃₇₅ on Si(110)", "family": "junctions of silicon, germanium and tin", "design": {"substrate": "Si", "face": "110", "first": "Si", "second": "Si0.65625Ge0.34375"}, "junction": "Si/Si₀.₆₅₆₂₅Ge₀.₃₄₃₇₅ on Si(110)", "substrate": "Si", "face": "110", "method": "VASP. Each layer is strained to the substrate's lattice and relaxed in r²SCAN+rVV10. Its band edges are HSE06's, plus the shift that spin–orbit coupling gives the valence edge in r²SCAN. A superlattice of the two, relaxed in r²SCAN, lines them up. An alloy's conduction edge is the centre of its lowest unfolded valley. Its valence edge comes from the centre of its cell's three top levels, split again by the standard three-band formula, with its parents' calculated splitting under this strain and the cell's own strength of spin–orbit coupling.", "check_against_measurements": {"summary": "Against 19 measured junctions on (001), the barrier for holes missed by 0.10 eV on average, which passed narrowly. Most were measured by only one laboratory each, 17 have pure silicon as one side, and only three differ in tin, by up to 10%. The four barriers for electrons all join silicon to alloys with at most 35% germanium, so those in germanium-rich or tin alloys are unchecked, as are junctions of germanium with its tin alloys, the (110) face and the gaps.", "properties": {"barrier for holes": {"bar": "met", "least_change_taken_as_resolved": "0.2 eV"}, "barrier for electrons": {"bar": "missed, with only four measured junctions against the six needed, though those were 0.05 eV off on average", "least_change_taken_as_resolved": "0.2 eV"}}}, "limits": "The atoms are at rest and the interfaces abrupt. Each layer is taken as coherent and uniform, whether or not it could be grown so. This method's gaps are mostly too small, by up to about 0.3 eV in cubic III–V compounds, 0.5 in cubic II–VI ones and 0.9 in ZnO, so it can close a narrow gap that is really open. Against the centre of the top levels in cells of 256 atoms, in r²SCAN without spin–orbit coupling, an alloy's valence edge was mostly within 0.04 eV, but up to 0.12 too low in alloys of very unlike anions, whose highest, partly localised level lay up to 0.18 above it. The small cell also mixes the valleys, so the conduction edge can lie 0.3 eV above the cell's lowest level, and is then uncertain by about 0.1.", "definition": "A barrier is the step in energy that a carrier meets in passing from the first layer into the second, as the mean of the superlattice's two interfaces. For electrons it is the second layer's conduction edge less the first's, and for holes the first layer's valence edge less the second's.", "barriers_eV": {"HSE06": {"electrons": 0.084, "holes": -0.357}, "HSE06 with spin–orbit coupling": {"electrons": 0.084, "holes": -0.376}}, "alignment_as_calculated": "of type II, with electrons in the first layer and holes in the second, whose edges lie 0.75 eV apart, though its smaller barrier is near enough to zero for the method's error to change the type", "first_layer": {"material": "Si", "cell": "four atoms", "unstrained_a_by_Vegards_law_A": 5.432, "mean_strain_in_plane_percent": 0.0, "strain_along_growth_axis_percent": -0.0, "mean_tensile_stress_in_plane_GPa": 0.0, "mean_bond_lengths_A": {"Si–Si": 2.352}, "band_gap_eV": {"HSE06": 1.138, "HSE06 with spin–orbit coupling": 1.123}, "HSE06_valleys_above_conduction_edge_eV": {"Δ": [-0.0, -0.0, 0.0], "X": [0.15, 0.15, 0.15], "L": [1.1, 1.1, 1.1, 1.1], "Γ": [2.18]}, "r2SCAN_splitting_of_top_two_valence_bands_eV": 0.0, "structure_before_relaxing": {"cell_A": [[3.841, 0.0, 0.0], [0.0, 5.432, 0.0], [0.0, 0.0, 3.841]], "symbols": ["Si", "Si", "Si", "Si"], "positions_A": [[0.0, 0.0, 0.96], [0.0, 1.358, 2.881], [1.92, 2.716, 2.881], [1.92, 4.074, 0.96]]}, "structure_after_relaxing": {"cell_A": [[3.841, 0.0, 0.0], [0.0, 5.432, 0.0], [0.0, 0.0, 3.841]], "symbols": ["Si", "Si", "Si", "Si"], "positions_A": [[0.0, 0.0, 0.96], [0.0, 1.358, 2.881], [1.92, 2.716, 2.881], [1.92, 4.074, 0.96]]}}, "second_layer": {"material": "Si0.65625Ge0.34375", "cell": "one special quasirandom structure of 32 atoms", "unstrained_a_by_Vegards_law_A": 5.507, "mean_strain_in_plane_percent": -1.36, "strain_along_growth_axis_percent": 0.49, "mean_tensile_stress_in_plane_GPa": -2.7, "mean_bond_lengths_A": {"Ge–Ge": 2.417, "Si–Ge": 2.377, "Si–Si": 2.343}, "band_gap_eV": {"HSE06": 0.865, "HSE06 with spin–orbit coupling": 0.831}, "HSE06_valleys_above_conduction_edge_eV": {"Δ": [0.13, 0.13, 0.0], "X": [0.23, 0.24, 0.04], "L": [0.96, 0.94, 0.7, 0.72], "Γ": [2.05]}, "splitting_of_top_two_valence_bands_from_its_parents_under_this_strain_eV": 0.074, "small_cells_own_highest_level_above_the_valence_edge_eV": -0.006, "structure_before_relaxing": {"cell_A": [[7.682, 0.0, 0.0], [0.0, 10.864, 0.0], [0.0, 0.0, 7.852]], "symbols": ["Si", "Si", "Si", "Ge", "Si", "Ge", "Ge", "Si", "Si", "Si", "Si", "Si", "Si", "Si", "Si", "Ge", "Ge", "Ge", "Ge", "Si", "Ge", "Si", "Ge", "Si", "Ge", "Si", "Si", "Si", "Si", "Si", "Ge", "Si"], "positions_A": [[0.0, 0.0, 0.982], [0.0, 1.358, 2.945], [1.92, 2.716, 2.945], [1.92, 4.074, 0.982], [0.0, 0.0, 4.908], [0.0, 1.358, 6.871], [1.92, 2.716, 6.871], [1.92, 4.074, 4.908], [0.0, 5.432, 0.982], [0.0, 6.79, 2.945], [1.92, 8.148, 2.945], [1.92, 9.506, 0.982], [0.0, 5.432, 4.908], [0.0, 6.79, 6.871], [1.92, 8.148, 6.871], [1.92, 9.506, 4.908], [3.841, 0.0, 0.982], [3.841, 1.358, 2.945], [5.762, 2.716, 2.945], [5.762, 4.074, 0.982], [3.841, 0.0, 4.908], [3.841, 1.358, 6.871], [5.762, 2.716, 6.871], [5.762, 4.074, 4.908], [3.841, 5.432, 0.982], [3.841, 6.79, 2.945], [5.762, 8.148, 2.945], [5.762, 9.506, 0.982], [3.841, 5.432, 4.908], [3.841, 6.79, 6.871], [5.762, 8.148, 6.871], [5.762, 9.506, 4.908]]}, "structure_after_relaxing": {"cell_A": [[7.682, 0.0, 0.0], [0.0, 10.864, 0.0], [0.0, 0.0, 7.826]], "symbols": ["Si", "Si", "Si", "Ge", "Si", "Ge", "Ge", "Si", "Si", "Si", "Si", "Si", "Si", "Si", "Si", "Ge", "Ge", "Ge", "Ge", "Si", "Ge", "Si", "Ge", "Si", "Ge", "Si", "Si", "Si", "Si", "Si", "Ge", "Si"], "positions_A": [[0.008, -0.025, 1.011], [0.021, 1.331, 2.939], [1.885, 2.726, 2.964], [1.89, 4.074, 1.007], [-0.02, -0.009, 4.86], [-0.008, 1.299, 6.845], [1.933, 2.726, 6.817], [1.915, 4.096, 4.863], [-0.021, 5.468, 0.981], [-0.007, 6.783, 2.935], [1.914, 8.124, 2.914], [1.897, 9.458, 0.98], [0.006, 5.454, 4.888], [0.019, 6.757, 6.848], [1.905, 8.123, 6.87], [1.89, 9.46, 4.891], [3.835, -0.023, 0.96], [3.821, 1.38, 2.935], [5.802, 2.757, 2.936], [5.789, 4.102, 0.978], [3.863, -0.007, 4.91], [3.849, 1.354, 6.848], [5.749, 2.756, 6.847], [5.766, 4.123, 4.891], [3.862, 5.471, 0.988], [3.847, 6.814, 2.959], [5.768, 8.151, 2.941], [5.786, 9.486, 1.006], [3.834, 5.454, 4.88], [3.821, 6.789, 6.824], [5.776, 8.153, 6.842], [5.79, 9.49, 4.863]]}}, "superlattice_before_relaxing": {"cell_A": [[7.682, 0.0, 0.0], [0.0, 10.864, 0.0], [0.0, 0.0, 31.016]], "symbols": ["Si", "Si", "Si", "Si", "Si", "Si", "Si", "Si", "Si", "Si", "Si", "Si", "Si", "Si", "Si", "Si", "Si", "Si", "Si", "Si", "Si", "Si", "Si", "Si", "Si", "Si", "Si", "Si", "Si", "Si", "Si", "Si", "Si", "Si", "Si", "Si", "Si", "Si", "Si", "Si", "Si", "Si", "Si", "Si", "Si", "Si", "Si", "Si", "Si", "Si", "Si", "Si", "Si", "Si", "Si", "Si", "Si", "Si", "Si", "Si", "Si", "Si", "Si", "Si", "Si", "Si", "Si", "Ge", "Si", "Ge", "Ge", "Si", "Si", "Si", "Si", "Si", "Si", "Si", "Si", "Ge", "Ge", "Ge", "Ge", "Si", "Ge", "Si", "Ge", "Si", "Ge", "Si", "Si", "Si", "Si", "Si", "Ge", "Si", "Si", "Si", "Si", "Ge", "Si", "Ge", "Ge", "Si", "Si", "Si", "Si", "Si", "Si", "Si", "Si", "Ge", "Ge", "Ge", "Ge", "Si", "Ge", "Si", "Ge", "Si", "Ge", "Si", "Si", "Si", "Si", "Si", "Ge", "Si"], "positions_A": [[0.0, 0.0, 0.96], [0.0, 1.358, 2.881], [1.92, 2.716, 2.881], [1.92, 4.074, 0.96], [0.0, 0.0, 4.801], [0.0, 1.358, 6.722], [1.92, 2.716, 6.722], [1.92, 4.074, 4.801], [0.0, 0.0, 8.642], [0.0, 1.358, 10.563], [1.92, 2.716, 10.563], [1.92, 4.074, 8.642], [0.0, 0.0, 12.483], [0.0, 1.358, 14.404], [1.92, 2.716, 14.404], [1.92, 4.074, 12.483], [0.0, 5.432, 0.96], [0.0, 6.79, 2.881], [1.92, 8.148, 2.881], [1.92, 9.506, 0.96], [0.0, 5.432, 4.801], [0.0, 6.79, 6.722], [1.92, 8.148, 6.722], [1.92, 9.506, 4.801], [0.0, 5.432, 8.642], [0.0, 6.79, 10.563], [1.92, 8.148, 10.563], [1.92, 9.506, 8.642], [0.0, 5.432, 12.483], [0.0, 6.79, 14.404], [1.92, 8.148, 14.404], [1.92, 9.506, 12.483], [3.841, 0.0, 0.96], [3.841, 1.358, 2.881], [5.762, 2.716, 2.881], [5.762, 4.074, 0.96], [3.841, 0.0, 4.801], [3.841, 1.358, 6.722], [5.762, 2.716, 6.722], [5.762, 4.074, 4.801], [3.841, 0.0, 8.642], [3.841, 1.358, 10.563], [5.762, 2.716, 10.563], [5.762, 4.074, 8.642], [3.841, 0.0, 12.483], [3.841, 1.358, 14.404], [5.762, 2.716, 14.404], [5.762, 4.074, 12.483], [3.841, 5.432, 0.96], [3.841, 6.79, 2.881], [5.762, 8.148, 2.881], [5.762, 9.506, 0.96], [3.841, 5.432, 4.801], [3.841, 6.79, 6.722], [5.762, 8.148, 6.722], [5.762, 9.506, 4.801], [3.841, 5.432, 8.642], [3.841, 6.79, 10.563], [5.762, 8.148, 10.563], [5.762, 9.506, 8.642], [3.841, 5.432, 12.483], [3.841, 6.79, 14.404], [5.762, 8.148, 14.404], [5.762, 9.506, 12.483], [0.008, 10.839, 16.375], [0.021, 1.331, 18.303], [1.885, 2.726, 18.328], [1.89, 4.074, 16.371], [7.662, 10.855, 20.224], [7.674, 1.299, 22.209], [1.933, 2.726, 22.181], [1.915, 4.096, 20.227], [7.661, 5.468, 16.345], [7.675, 6.783, 18.299], [1.914, 8.124, 18.278], [1.897, 9.458, 16.343], [0.006, 5.454, 20.252], [0.019, 6.757, 22.212], [1.905, 8.123, 22.234], [1.89, 9.46, 20.255], [3.835, 10.841, 16.324], [3.821, 1.38, 18.299], [5.802, 2.757, 18.3], [5.789, 4.102, 16.342], [3.863, 10.857, 20.274], [3.849, 1.354, 22.212], [5.749, 2.756, 22.211], [5.766, 4.123, 20.255], [3.862, 5.471, 16.352], [3.847, 6.814, 18.323], [5.768, 8.151, 18.305], [5.786, 9.486, 16.37], [3.834, 5.454, 20.244], [3.821, 6.789, 22.188], [5.776, 8.153, 22.206], [5.79, 9.49, 20.227], [0.008, 10.839, 24.201], [0.021, 1.331, 26.13], [1.885, 2.726, 26.154], [1.89, 4.074, 24.198], [7.662, 10.855, 28.05], [7.674, 1.299, 30.035], [1.933, 2.726, 30.007], [1.915, 4.096, 28.053], [7.661, 5.468, 24.171], [7.675, 6.783, 26.125], [1.914, 8.124, 26.104], [1.897, 9.458, 24.17], [0.006, 5.454, 28.078], [0.019, 6.757, 30.038], [1.905, 8.123, 30.06], [1.89, 9.46, 28.082], [3.835, 10.841, 24.15], [3.821, 1.38, 26.125], [5.802, 2.757, 26.126], [5.789, 4.102, 24.168], [3.863, 10.857, 28.101], [3.849, 1.354, 30.039], [5.749, 2.756, 30.038], [5.766, 4.123, 28.081], [3.862, 5.471, 24.178], [3.847, 6.814, 26.149], [5.768, 8.151, 26.131], [5.786, 9.486, 24.197], [3.834, 5.454, 28.07], [3.821, 6.789, 30.014], [5.776, 8.153, 30.032], [5.79, 9.49, 28.053]]}, "superlattice_after_relaxing": {"cell_A": [[7.682, 0.0, 0.0], [0.0, 10.864, 0.0], [0.0, 0.0, 31.016]], "symbols": ["Si", "Si", "Si", "Si", "Si", "Si", "Si", "Si", "Si", "Si", "Si", "Si", "Si", "Si", "Si", "Si", "Si", "Si", "Si", "Si", "Si", "Si", "Si", "Si", "Si", "Si", "Si", "Si", "Si", "Si", "Si", "Si", "Si", "Si", "Si", "Si", "Si", "Si", "Si", "Si", "Si", "Si", "Si", "Si", "Si", "Si", "Si", "Si", "Si", "Si", "Si", "Si", "Si", "Si", "Si", "Si", "Si", "Si", "Si", "Si", "Si", "Si", "Si", "Si", "Si", "Si", "Si", "Ge", "Si", "Ge", "Ge", "Si", "Si", "Si", "Si", "Si", "Si", "Si", "Si", "Ge", "Ge", "Ge", "Ge", "Si", "Ge", "Si", "Ge", "Si", "Ge", "Si", "Si", "Si", "Si", "Si", "Ge", "Si", "Si", "Si", "Si", "Ge", "Si", "Ge", "Ge", "Si", "Si", "Si", "Si", "Si", "Si", "Si", "Si", "Ge", "Ge", "Ge", "Ge", "Si", "Ge", "Si", "Ge", "Si", "Ge", "Si", "Si", "Si", "Si", "Si", "Ge", "Si"], "positions_A": [[0.003, -0.025, 0.98], [0.002, 1.358, 2.882], [1.922, 2.715, 2.889], [1.923, 4.091, 0.989], [-0.0, 0.005, 4.807], [-0.0, 1.361, 6.728], [1.92, 2.719, 6.726], [1.92, 4.075, 4.806], [0.0, 0.002, 8.648], [0.0, 1.365, 10.566], [1.922, 2.721, 10.561], [1.92, 4.078, 8.643], [-0.002, 0.0, 12.482], [-0.002, 1.34, 14.412], [1.912, 2.695, 14.383], [1.919, 4.076, 12.483], [0.002, 5.433, 0.968], [0.001, 6.8, 2.883], [1.923, 8.152, 2.89], [1.925, 9.492, 0.959], [-0.0, 5.434, 4.8], [-0.0, 6.792, 6.722], [1.92, 8.15, 6.724], [1.92, 9.512, 4.807], [0.0, 5.436, 8.644], [0.001, 6.792, 10.567], [1.921, 8.149, 10.567], [1.92, 9.507, 8.646], [-0.001, 5.431, 12.485], [-0.002, 6.795, 14.4], [1.911, 8.153, 14.401], [1.92, 9.514, 12.484], [3.838, -0.001, 0.969], [3.839, 1.358, 2.887], [5.761, 2.713, 2.888], [5.758, 4.098, 0.993], [3.841, 0.003, 4.807], [3.841, 1.362, 6.724], [5.762, 2.719, 6.728], [5.763, 4.073, 4.806], [3.841, 0.001, 8.64], [3.841, 1.362, 10.555], [5.761, 2.72, 10.563], [5.762, 4.079, 8.645], [3.843, 0.004, 12.47], [3.845, 1.369, 14.377], [5.771, 2.714, 14.403], [5.763, 4.075, 12.485], [3.839, 5.445, 0.966], [3.84, 6.797, 2.887], [5.759, 8.15, 2.891], [5.757, 9.51, 0.978], [3.841, 5.431, 4.802], [3.841, 6.792, 6.721], [5.762, 8.15, 6.726], [5.762, 9.511, 4.808], [3.841, 5.435, 8.642], [3.841, 6.789, 10.565], [5.761, 8.147, 10.567], [5.762, 9.507, 8.647], [3.842, 5.435, 12.489], [3.843, 6.821, 14.389], [5.771, 8.16, 14.405], [5.763, 9.512, 12.482], [0.005, 10.863, 16.354], [0.019, 1.331, 18.301], [1.884, 2.73, 18.319], [1.886, 4.057, 16.342], [7.662, 10.85, 20.217], [7.674, 1.297, 22.202], [1.934, 2.725, 22.177], [1.916, 4.098, 20.222], [7.659, 5.468, 16.337], [7.674, 6.774, 18.296], [1.912, 8.119, 18.268], [1.891, 9.471, 16.344], [0.007, 5.454, 20.252], [0.02, 6.756, 22.211], [1.906, 8.121, 22.231], [1.891, 9.453, 20.249], [3.838, 10.84, 16.315], [3.823, 1.381, 18.292], [5.803, 2.761, 18.292], [5.792, 4.079, 16.31], [3.864, 10.853, 20.268], [3.849, 1.35, 22.21], [5.749, 2.754, 22.205], [5.765, 4.126, 20.25], [3.864, 5.457, 16.348], [3.848, 6.807, 18.316], [5.771, 8.148, 18.293], [5.792, 9.48, 16.352], [3.833, 5.457, 20.244], [3.82, 6.787, 22.188], [5.776, 8.149, 22.201], [5.79, 9.482, 20.219], [0.007, 10.835, 24.195], [0.02, 1.323, 26.126], [1.883, 2.722, 26.157], [1.889, 4.071, 24.198], [7.664, 10.853, 28.051], [7.677, 1.319, 30.025], [1.942, 2.749, 30.03], [1.916, 4.095, 28.055], [7.66, 5.467, 24.169], [7.674, 6.781, 26.122], [1.913, 8.121, 26.1], [1.896, 9.456, 24.166], [0.007, 5.456, 28.077], [0.023, 6.752, 30.042], [1.916, 8.117, 30.063], [1.891, 9.451, 28.081], [3.835, 10.839, 24.153], [3.82, 1.375, 26.135], [5.802, 2.753, 26.126], [5.789, 4.099, 24.166], [3.861, 10.851, 28.116], [3.845, 1.343, 30.067], [5.739, 2.759, 30.038], [5.764, 4.124, 28.08], [3.862, 5.468, 24.179], [3.847, 6.814, 26.147], [5.769, 8.151, 26.127], [5.786, 9.483, 24.192], [3.832, 5.453, 28.066], [3.819, 6.758, 30.029], [5.768, 8.138, 30.031], [5.789, 9.482, 28.055]]}, "run_times": ["r²SCAN+rVV10 relaxation of a strained layer in VASP, 2 runs (4 to 32 atoms): 40 to 837 s each on 16 vCPUs (Intel Xeon).", "r²SCAN and HSE06 levels of a strained layer in VASP, 2 runs (4 to 32 atoms): 31 to 1,333 s each on 16 vCPUs (AMD EPYC, Intel Xeon).", "r²SCAN levels of a strained layer, without and with spin–orbit coupling, in VASP, 2 runs (4 to 32 atoms): 21 to 401 s each on 16 vCPUs (Intel Xeon).", "r²SCAN relaxation of the superlattice in VASP (128 atoms): 934 s on 60 vCPUs (Intel Xeon)."]}